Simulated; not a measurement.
{"property": "XPS core-level shifts at a defect", "host": "wurtzite AlN", "formula": "AlN", "space_group": "P6_3mc", "defect": "Zr on a site of Al", "symbol": "Zr_Al(+1)", "charge": 1, "series": ["Core-level shifts of the host's atoms around a guest on a site of Al in wurtzite AlN"], "method": "Every value is calculated by DFT, and not measured, in the plane-wave PAW program VASP 6.6.1. The cell has 160 sites, on a lattice from r²SCAN in our DFT code, with one mean-value k-point, a cutoff of 410 eV and the PAW files Al_GW, N and Zr_sv. The start is the lowest state of this charge in an earlier search of many sites, shapes and spins, in r²SCAN and HSE06. Its relaxation is in the meta-GGA r²SCAN, as a closed shell. That state's bonds, charges and core levels are used to choose at most three atoms, within 5.5 Å of the defect. On that structure, r²SCAN, the screened hybrid HSE06 and the GGA PBEsol give each one's binding energy as the difference of two total energies (ΔSCF), without and with a whole core hole. Its electron leaves the cell, the valence electrons relax, and the atoms and the other core electrons are held. The hole has no spin, and there is no spin–orbit coupling. Such an energy holds a constant of the PAW file, so only its shift is given, from a reference in the same supercell. Our own code aligns each cell with the perfect one by its far atoms' core levels, and takes out the potential of a charged defect's images, as Kumagai and Oba's point charges (Phys. Rev. B 89, 195205) in the crystal's calculated static permittivity. Bader charges are from critic2, with the smooth valence density summed in the whole density's basins, so they can differ from all-electron ones. The warm-ups start from neutral atoms' density, which in a charged cell draws a harmless warning from VASP's mixer (BRMIX).", "definitions": "A positive shift is to a higher binding energy. It's that between two peaks of one sample, with one Fermi level, in the limit of few defects. A defect that moves the Fermi level also moves all the peaks together, which isn't counted. A charged defect's own potential is counted, with no screening by free carriers or by a nearby defect of the other sign. The initial-state part is from the Kohn–Sham core level in the ground state, and the screening part is the rest, which is negative where the electrons screen the hole better than at the reference. The final state is the one that an SCF with a closed shell reached, and there are no satellites, widths or intensities. Few atoms lie beside a dilute defect, so a shift doesn't show that its peak could be seen. A small v is a vacancy.", "lab_check": "This method missed its lab check, whose mark was a mean miss of 25%. On 36 shifts of a host's atom with one or two known bonds changed, r²SCAN's mean miss was 0.63 eV, or 56% of the measured shifts' mean size (59% in HSE06 and 52% in PBEsol). Of the 34 that were measured at 0.3 eV or more, it gave 33 the right sign and 1 almost no shift, but it gave the smaller shift of Si–H in silicon the wrong sign. All are lines of O, C, Si, Ge or As, so no metal's line was checked, and none was measured at a lone defect in a bulk crystal. They are of the same bond at a surface, at an interface or in a film, where its strain, screening and charge differ. Our shift was too large in 13 of the 14 where our defect was charged (mostly O–H), and too small in 15 of the 22 where it was neutral. On 6 shifts between two forms of a guest, mostly in heavily doped or implanted samples, r²SCAN's mean miss was 2.55 eV (89%), with every sign right. Most of that miss is from two shifts in SiO₂ between forms of opposite charge, which it made about 2.5 times too large.", "known_error": "In our tests in r²SCAN, a cell about twice as large moved 35 shifts at 16 charged defects by a mean 0.02 eV (1.5% of their mean size) and at most 0.08, and 12 shifts at 6 neutral ones by a mean 0.04 eV (6%) and at most 0.15, at a deep defect in silicon. A cutoff of 600 eV with harder PAW files for the light elements moved 20 shifts by a mean 0.01 eV (0.7%). Like atoms' core levels in the perfect cells differ by up to 0.04 eV, and mostly by under 0.01, so a shift of under 0.1 eV means little. Searching 61 defects again, with three times the random moves, found a lower state at 7 of their 183 stable charges (4%).", "notes": ["Zr's own line isn't given, as this defect is the reference for Zr's other forms in this crystal.", "In our tests on a few gas molecules, the frozen core of this PAW file for Al put two Al 2p shifts a mean 0.15 eV (12%) off all-electron ΔSCF's in PySCF."], "lines": [{"line": "N 1s", "atom": "N2", "which": "the N whose bonds the defect changes most, or one of several such, which is on or near a site of its own, 2.0 Å from the nearest part of the defect", "neighbours_in_r²SCAN": "3 Al at 1.89 to 1.91 Å and 1 Zr at 2.04 Å", "Bader_charge_in_r²SCAN_e": -2.18, "against": "the line of N in the perfect crystal", "shift_eV": {"r²SCAN": 0.54, "HSE06": 0.56, "PBEsol": 0.54}, "agreement_between_methods": "The three methods agree on the sign. They span 0.02 eV, or 4% of their mean size.", "parts_in_r²SCAN_eV": {"initial_state": 0.75, "screening": -0.21}, "alignment_and_images_included_in_r²SCAN_eV": 0.49, "reference_sites_in_r²SCAN": [{"neighbours": "4 Al at 1.89 to 1.90 Å", "Bader_charge_e": -2.4}]}, {"line": "N 1s", "atom": "N6", "which": "of the N at and around the defect, the one with the largest initial-state shift, which is on or near a site of its own, 2.9 Å from the nearest part of the defect", "neighbours_in_r²SCAN": "4 Al at 1.91 to 1.96 Å and 1 Zr at 2.91 Å", "Bader_charge_in_r²SCAN_e": -2.39, "against": "the line of N in the perfect crystal", "shift_eV": {"r²SCAN": 0.79, "HSE06": 0.81, "PBEsol": 0.77}, "agreement_between_methods": "The three methods agree on the sign. They span 0.04 eV, or 5% of their mean size.", "parts_in_r²SCAN_eV": {"initial_state": 0.93, "screening": -0.14}, "alignment_and_images_included_in_r²SCAN_eV": 0.48, "reference_sites_in_r²SCAN": [{"neighbours": "4 Al at 1.89 to 1.90 Å", "Bader_charge_e": -2.4}]}, {"line": "Al 2p", "atom": "Al17", "which": "of the Al at and around the defect, the one with the largest initial-state shift, which is on or near a site of its own, 4.9 Å from the nearest part of the defect", "neighbours_in_r²SCAN": "4 N at 1.88 to 1.96 Å", "Bader_charge_in_r²SCAN_e": 2.4, "against": "the line of Al in the perfect crystal", "shift_eV": {"r²SCAN": 0.58, "HSE06": 0.59, "PBEsol": 0.57}, "agreement_between_methods": "The three methods agree on the sign. They span 0.02 eV, or 3% of their mean size.", "parts_in_r²SCAN_eV": {"initial_state": 0.61, "screening": -0.03}, "alignment_and_images_included_in_r²SCAN_eV": 0.45, "reference_sites_in_r²SCAN": [{"neighbours": "4 N at 1.89 to 1.90 Å", "Bader_charge_e": 2.4}]}], "structure_in_r²SCAN": {"shape": "One Zr lies on a 4-fold site of Al, with 5 N at 2.04 to 2.91 Å.", "largest_force_eV_per_Å": 0.01, "triplet_above_the_closed_shell_at_this_structure_and_k_point_eV": 4.96, "nearest_and_most_shifted_atoms": {"columns": "atom, x, y and z (Å from the defect's middle), Bader charge (e), and initial-state shift (eV; Al 2p and N 1s) from its own site in the perfect crystal, or for one of the defect's own atoms from its reference", "rows": ["Zr1 0.000 0.000 0.000 +2.26 –", "N2 -1.696 -0.981 -0.559 -2.18 +0.75", "N3 1.696 -0.982 -0.560 -2.18 +0.75", "N4 0.000 1.962 -0.559 -2.19 +0.75", "N5 0.000 -0.001 2.068 -2.20 +0.89", "N6 0.000 -0.001 -2.908 -2.39 +0.93", "Al7 0.000 1.856 -2.464 +2.40 +0.56", "Al8 -1.606 -0.929 -2.465 +2.40 +0.56", "Al9 1.606 -0.931 -2.465 +2.40 +0.56", "Al10 -3.176 -0.001 0.090 +2.40 +0.49", "Al11 3.176 -0.003 0.090 +2.40 +0.49", "Al12 1.590 2.756 0.090 +2.40 +0.50", "Al13 -1.591 -2.756 0.089 +2.40 +0.50", "Al14 -1.590 2.758 0.090 +2.40 +0.50", "Al15 1.591 -2.757 0.088 +2.40 +0.50", "Al16 0.000 1.830 2.615 +2.40 +0.54", "Al17 0.001 -0.001 -4.870 +2.40 +0.61"]}, "primitive_cell_Å": ["3.1071 0.0000 0.0000", "-1.5536 2.6908 0.0000", "0.0000 0.0000 4.9789"], "supercell_matrix": [[-4, 0, 0], [1, -2, 2], [2, 5, 0]], "nearest_image_Å": 12.4}, "run_times": ["r²SCAN relaxation in VASP, with core levels and a triplet's single point (160 atoms): 414 s on 16 vCPUs (AMD EPYC).", "r²SCAN relaxation of the perfect cell in VASP, with core levels (160 atoms): 205 s on 16 vCPUs (AMD EPYC).", "r²SCAN single point in VASP, and its Bader charges in critic2, 2 runs (160 atoms): 245 to 254 s each on 16 vCPUs (AMD EPYC).", "r²SCAN single points without a core hole and with each, in VASP, from a semilocal warm-up, 3 runs (160 atoms): 252 to 647 s each on 16 vCPUs (AMD EPYC).", "HSE06 single point without a core hole, in VASP, from a semilocal warm-up, 2 runs (160 atoms): 559 to 627 s each on 16 vCPUs (AMD EPYC, Intel Xeon).", "HSE06 single point with a core hole, in VASP, from a semilocal warm-up, 5 runs (160 atoms): 383 to 679 s each on 16 vCPUs (AMD EPYC, Intel Xeon).", "PBEsol single points without a core hole and with each, in VASP, from a semilocal warm-up, 3 runs (160 atoms): 89 to 455 s each on 16 vCPUs (AMD EPYC, Intel Xeon).", "PBEsol single point without a core hole, in VASP, from a semilocal warm-up (160 atoms): 59 s on 16 vCPUs (Intel Xeon)."]}